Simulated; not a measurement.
{"formula": "Zr2Cr4Si5", "space_group": "Ibam", "property": "pair of antisites", "of": {"defect": "Cr and Zr on each other's sites", "charge": 0}, "method": {"name": "r²SCAN supercell, relaxed in a fixed cell", "program": "dft", "known_error": "It wasn't checked against measurement; in our tests larger cells changed it by up to 0.52 eV, and may change it by more where the two atoms aren't neighbours or leave their sites."}, "notes": ["Two nearby atoms of unlike elements, from among Cr, Si and Zr, were exchanged in an antiferromagnetic supercell of 88 atoms that repeats every 9.3 Å, and all atoms were relaxed in the fixed cell.", "An element's sites are numbered in the order in which the structure lists them.", "The remaining notes are on the crystal's structure and ground state.", "r²SCAN puts the magnetic metals Cr, Fe and Co too low in energy beside many of their compounds, so one that has been made can seem unstable, most of all where that element is among its competing phases.", "r²SCAN can give a metal moments that are too large, or that the real one lacks, and can choose the wrong order."], "caution": "The crystal's structure or ground state is in some doubt; see the notes after the results.", "structure": {"cell": {"a": 7.671, "b": 16.182, "c": 4.983}, "sites": [["Zr", "8j", 0.1226, 0.1416, 0], ["Cr", "8g", 0, 0.3098, 0.25], ["Cr", "8j", 0.2456, 0.4391, 0], ["Si", "4a", 0, 0, 0.25], ["Si", "8j", 0.0744, 0.5633, 0], ["Si", "8j", 0.2062, 0.7882, 0]], "relaxed_in": "r²SCAN", "starting_structure": "a measured one from the Crystallography Open Database"}, "values": {"energy_to_exchange_two_nearby_atoms_eV": 1.39}, "ground_state": {"method": "r²SCAN", "program": "dft", "energy_above_hull_meV_per_atom": 18, "magnetic_order": "antiferromagnetic"}, "notes_on_the_results": {"notes": ["The cheapest pair is Cr2–Zr (2.97 Å), whose exchange takes 1.39 eV.", "The mean distance to the atoms that were nearest to each site goes from 2.47 to 2.59 Å with Zr on Cr2's site (5 Si) and from 2.76 to 2.71 Å with Cr on Zr's site (7 Si, which end at 2.56 to 2.90 Å).", "The exchanged atoms' moments: Cr +3.0 μB, against +1.8 on its own site. Each is counted in a sphere whose size follows the atom's shortest bond, so part of a change can come from that. It has a net moment of 2.56 μB.", "A learned potential (PET-OMat) gave DFT its first guesses, and found no other low minimum by pushing the atoms around this pair, leaving aside any in which it goes back. Also relaxed: Cr2–Zr (3.17 Å), 0.05 eV higher; Cr2–Zr (3.01 Å), 0.11 eV higher; Cr1–Zr (3.12 Å), 0.37 eV higher; Cr1–Zr (3.16 Å), 0.44 eV higher; Cr1–Zr (3.26 Å), 0.47 eV higher; Cr1–Zr (3.24 Å), 0.49 eV higher; Cr1–Si2 (2.46 Å), 1.10 eV higher; Cr1–Si3 (2.54 Å), 1.56 eV higher. Part of that comparison is only on the relaxation's coarser k-points. Further pairs were relaxed only with that potential, which puts Cr1–Si3 (2.59 Å), Cr1–Si3 (2.61 Å), Cr2–Si2 (2.40 Å) and 17 more higher, though it can misrank them.", "The remaining notes are on the crystal's structure and ground state.", "In its magnetic order, a distortion shifts atoms by up to 0.03 Å, which is averaged out in the structure that is given."]}, "run_times": {"this_property": ["The learned potential PET-OMat, relaxations of a supercell with an antisite pair (88 atoms, 29 defect positions): 45 s on 16 vCPUs (AMD EPYC).", "r²SCAN relaxation in a fixed cell, 11 runs (88 atoms, 18 k-points, spin-polarised): from 4.1 min (5 steps) to 8.3 min (6 steps) on 16 vCPUs (AMD EPYC), summing to 62 min.", "r²SCAN single point, 25 runs (spin-polarised): from 33 s (22 atoms, 72 k-points) to 7.2 min (88 atoms, 18 k-points) on 16 vCPUs (AMD EPYC), summing to 77 min.", "r²SCAN single point, 3 runs (88 atoms, 140 k-points, spin-polarised): 10 to 11 min each on 32 vCPUs, summing to 32 min.", "Together these used 54 vCPU-hours.", "Its runs, timed or not, include those on the perfect crystal."]}}